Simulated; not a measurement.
{"reaction": "As(NEt2)3 → AsH(NEt2)2 + EtN=CHMe", "what": "β-Hydride elimination from NEt2 in tris(diethylamino)arsine, in the gas", "ligands": {"NEt2": "diethylamido"}, "about": "Each species is calculated as one uncharged molecule in vacuum, in its lowest form found, whatever its form in a real solid, liquid or vapour. Molecules are chosen to fill series, and some have never been made.", "series": ["β-Hydride elimination from NEt2 in M(NEt2)3, in the gas", "β-Hydride elimination from X in AsX3, in the gas"], "method": {"program": "The DFT code, in Gaussian basis sets, with all electrons and scalar relativity (X2C).", "structures": "Shapes, conformers and spins were searched with the learned potential OrbMol-v2. The lowest few of each spin were then relaxed in PBE0-D3(BJ), which also gave the harmonic vibrations. That used x2c-TZVPPall on C and H, and the energies' basis on other atoms.", "energies": "Single points on those structures, each with a search for lower electronic states, in x2c-TZVPPall (quadruple zeta from K on) with added diffuse functions, and with no counterpoise correction. Open shells are unrestricted, and so is a singlet where that lowers it. Each species has the spin that is lowest in ωB97M-V, which is the main method. ωB97M(2) is a double hybrid.", "CCSD(T)": "On restricted Hartree–Fock orbitals, in x2c-TZVPPall, plus MP2's change on going to x2c-QZVPPall with added diffuse functions. Hf to Hg instead have cc-pwCVTZ-PP and cc-pwCVQZ-PP, with core potentials. The valence is correlated, with any shells just under it, and the rest is frozen. It isn't extrapolated to a complete basis.", "thermal_terms": "An ideal gas at 1 bar, of rigid rotors with PBE0-D3(BJ)'s unscaled harmonic vibrations. The entropy of modes under about 100 cm⁻¹ is damped by Grimme's formula. Only one conformer counts, so entropies and free energies of floppy molecules are rough. All the methods share these terms, and the spin–orbit shift.", "charges_and_bond_orders": "Intrinsic charges and spin populations come from the DFT code's own form of intrinsic atomic orbitals, and bond orders are Wiberg–Mayer indices in similar orbitals.", "spin_orbit_coupling": "Only degenerate radicals' first-order lowering is counted, from their PBE0 orbitals, or for a free atom from the DFT code's built-in PBE atom."}, "check_against_measurements": "This kind of step is unchecked, as the check had no such case. On 16 measured enthalpies of reductive elimination (of H2, CH4, SiH4 or a halogen, mostly from groups 13 and 14), ωB97M-V is off by a mean of 11 kJ/mol (3.7%), and passes the marks that were set beforehand.", "check_of_the_search": "Of 139 random reactions that were searched again, with 2.5 times the effort and other random starts, 0 of 263 species and 2 of 32 saddles came out over 4 kJ/mol lower. The largest fall in a barrier was 41 kJ/mol (13%). The reaction enthalpies moved by a mean of 0.1 kJ/mol (0.04%). That leaves out 1 whose repeat hadn't ended.", "products_less_reactants": {"enthalpy_at_298_K_kJ_per_mol": {"ωB97M-V": 78.9, "PBE0-D3(BJ)": 81.8, "r²SCAN-D4": 74.6, "ωB97M(2)": 79.6, "CCSD(T)": 77.1}, "agreement": "The 5 values agree on its sign. They span 7 kJ/mol, or 9% of ωB97M-V's.", "its_parts_kJ_per_mol": {"ωB97M-V electronic energy": 94.8, "spin–orbit shift": 0.0, "PBE0-D3(BJ) zero-point energy": -16.8, "heating to 298 K": 0.9}, "PBE0-D3(BJ)_entropy_at_298_K_J_per_mol_K": 205, "ωB97M-V_Gibbs_energy_at_1_bar_kJ_per_mol": {"298 K": 18, "500 K": -25, "700 K": -68}, "D3(BJ)_dispersion's_part_of_PBE0's_value_kJ_per_mol": 31.5}, "barrier": {"path": "One step, in the reactant's spin, in which a hydrogen moves from the ligand's β carbon to the centre, through a four-membered ring. No other mechanism was searched, and one may be faster.", "search": "It's the lowest found in 48 tries with the learned potential OrbMol-v2, refined in PBE0-D3(BJ). It was followed downhill to both sides in PBE0-D3(BJ) too.", "check_against_measurements": "This reaction counts as unchecked, as the check had too few cases like it. A check on 9 measured activation energies (of β-hydride elimination from alkyls of B, Al and Ga, and of the decay of SiH4, Si2H6 and GeH4) missed its marks, as only 5 gave a saddle in PBE0. With ωB97M-V added for such saddles, 9 of the same cases give one, and ωB97M-V is off by a mean of 10 kJ/mol (6.3%), and most on Si2H6, whose saddle lies under its products. Its changes between like molecules are 83% off, and too few are clear for a verdict.", "from_the_separate_reactants_to_the_saddle_without_tunnelling": {"enthalpy_at_298_K_kJ_per_mol": {"ωB97M-V": 306.7, "PBE0-D3(BJ)": 294.5, "r²SCAN-D4": 276.0, "ωB97M(2)": 307.4, "CCSD(T)": 303.9}, "agreement": "The 5 values agree on its sign. They span 31 kJ/mol, or 10% of ωB97M-V's.", "its_parts_kJ_per_mol": {"ωB97M-V electronic energy": 327.0, "spin–orbit shift": 0.0, "PBE0-D3(BJ) zero-point energy": -19.3, "heating to 298 K": -1.0}, "PBE0-D3(BJ)_entropy_at_298_K_J_per_mol_K": -9, "ωB97M-V_Gibbs_energy_at_1_bar_kJ_per_mol": {"298 K": 309, "500 K": 310, "700 K": 309}, "D3(BJ)_dispersion's_part_of_PBE0's_value_kJ_per_mol": -0.8}, "saddle_in_PBE0-D3(BJ)": {"imaginary_wavenumber_cm⁻¹": 345, "breaking": [{"bond": "C–H", "length_Å": 2.187, "order": 0.1}, {"bond": "As–N", "length_Å": 2.102, "order": 0.52}], "forming": [{"bond": "As–H", "length_Å": 1.86, "order": 0.5}], "moving_hydrogen's_intrinsic_charge_e": -0.37, "centre's_intrinsic_charge_e": 0.82, "atoms_Å": "As 0.000 0.000 0.000; C 3.110 -1.049 -2.617; C 2.451 -0.497 -1.362; N 1.160 0.111 -1.622; C 1.298 1.455 -2.161; C 1.708 2.549 -1.176; H 4.070 -1.517 -2.381; H 3.301 -0.262 -3.349; H 2.471 -1.795 -3.094; H 3.152 0.199 -0.874; H 2.319 -1.316 -0.647; H 2.031 1.430 -2.977; H 0.356 1.751 -2.624; H 2.633 2.299 -0.652; H 0.933 2.716 -0.426; H 1.870 3.493 -1.701; C -3.749 0.073 -0.151; C -2.580 1.042 -0.155; N -1.438 0.618 -0.947; C -1.715 0.306 -2.332; C -2.344 1.460 -3.096; H -4.539 0.442 0.506; H -3.420 -0.898 0.223; H -4.181 -0.057 -1.145; H -2.236 1.185 0.871; H -2.909 2.025 -0.512; H -2.381 -0.568 -2.406; H -0.774 0.020 -2.799; H -1.733 2.361 -3.018; H -2.435 1.198 -4.152; H -3.343 1.700 -2.729; C -0.999 -3.898 0.963; C -0.287 -2.611 0.784; N 0.070 -2.075 -0.329; C -0.213 -2.650 -1.627; C 0.598 -3.902 -1.907; H -0.284 -4.687 1.216; H -1.548 -4.202 0.074; H -1.688 -3.804 1.803; H -1.262 -0.693 1.178; H 0.035 -2.106 1.687; H -1.289 -2.845 -1.731; H 0.049 -1.880 -2.351; H 0.350 -4.723 -1.234; H 1.664 -3.693 -1.809; H 0.413 -4.241 -2.929"}}, "rates": {"method": "Transition-state theory for this one path, with no tunnelling or recrossing. It's capped where the step or its reverse would outrun the collisions of hard spheres 5 Å across. It's the forward rate alone, in the high-pressure limit, so a small molecule at a reactor's pressure can be far slower, and a surface far faster. The rates aren't checked against measurements, and an error of 10 kJ/mol changes one 8-fold at 300 °C. The methods share their entropies, whose error can be tenfold too, and isn't in the spread.", "200 °C": {"log10_of_the_rate_per_s": {"ωB97M-V": -21.2, "PBE0-D3(BJ)": -19.9, "r²SCAN-D4": -17.8, "ωB97M(2)": -21.3, "CCSD(T)": -20.9}, "spread_across_methods_in_powers_of_ten": 3.5, "in_ωB97M-V": {"set_by": "the saddle", "ΔH_kJ_per_mol": 307, "log10_of_the_prefactor_of_exp(−ΔH/RT)_per_s": 12.7}}, "300 °C": {"log10_of_the_rate_per_s": {"ωB97M-V": -15.1, "PBE0-D3(BJ)": -14.0, "r²SCAN-D4": -12.3, "ωB97M(2)": -15.2, "CCSD(T)": -14.9}, "spread_across_methods_in_powers_of_ten": 2.9, "in_ωB97M-V": {"set_by": "the saddle", "ΔH_kJ_per_mol": 307, "log10_of_the_prefactor_of_exp(−ΔH/RT)_per_s": 12.9}}, "400 °C": {"log10_of_the_rate_per_s": {"ωB97M-V": -10.9, "PBE0-D3(BJ)": -9.9, "r²SCAN-D4": -8.5, "ωB97M(2)": -10.9, "CCSD(T)": -10.6}, "spread_across_methods_in_powers_of_ten": 2.4, "in_ωB97M-V": {"set_by": "the saddle", "ΔH_kJ_per_mol": 308, "log10_of_the_prefactor_of_exp(−ΔH/RT)_per_s": 13.0}}}, "species": [{"species": "As(NEt2)3", "name": "tris(diethylamino)arsine", "formula": "C12H30AsN3", "spin": "singlet", "starts_relaxed": {"by the learned potential": 72, "by DFT, until clearly higher": 2}, "in_PBE0-D3(BJ)": {"bonds_to_the_centre": [{"ligand": "NEt2", "count": 1, "distances_Å": {"As–N": 1.868}, "bond_order": 0.84, "relaxed_force_constant_N_per_m": 277, "ligand's_intrinsic_charge_e": -0.29}, {"ligand": "NEt2", "count": 2, "distances_Å": {"As–N": 1.845}, "bond_order": 0.88, "relaxed_force_constant_N_per_m": 277, "ligand's_intrinsic_charge_e": -0.3}], "angles_degrees": {"N–As–N": [95, 96, 109]}, "centre's_charge_e": {"intrinsic": 0.89, "Bader": 1.49}, "dipole_moment_D": 0.5, "highest_filled_level_eV": -5.53, "orbital_gap_eV": 5.31, "zero_point_energy_kJ_per_mol": 1098.5, "entropy_at_298_K_J_per_mol_K": 643, "strongest_harmonic_infrared_bands_[cm⁻¹,km/mol]": [[1038, 176], [2982, 142], [3048, 181], [3122, 216], [3129, 150]], "atoms_Å": "As 0.000 0.000 0.000; C 3.244 -0.733 -2.370; C 2.535 -0.240 -1.120; N 1.207 0.286 -1.397; C 1.206 1.620 -1.976; C 1.564 2.758 -1.029; H 4.228 -1.134 -2.115; H 3.395 0.069 -3.094; H 2.667 -1.521 -2.855; H 3.170 0.500 -0.611; H 2.427 -1.076 -0.424; H 1.901 1.615 -2.821; H 0.217 1.809 -2.395; H 2.539 2.610 -0.561; H 0.819 2.849 -0.234; H 1.594 3.708 -1.566; C -3.562 0.445 0.478; C -2.441 1.345 -0.021; N -1.458 0.714 -0.876; C -1.924 0.146 -2.123; C -2.663 1.141 -3.001; H -4.272 1.017 1.081; H -3.166 -0.361 1.098; H -4.117 -0.005 -0.347; H -1.907 1.759 0.840; H -2.872 2.207 -0.543; H -2.565 -0.734 -1.958; H -1.045 -0.215 -2.660; H -2.056 2.031 -3.178; H -2.895 0.687 -3.966; H -3.607 1.461 -2.555; C -1.876 -3.212 0.784; C -0.505 -2.573 0.956; N -0.030 -1.830 -0.190; C 0.047 -2.537 -1.448; C 0.993 -3.727 -1.412; H -1.865 -3.986 0.015; H -2.622 -2.469 0.497; H -2.197 -3.680 1.716; H -0.532 -1.884 1.807; H 0.219 -3.354 1.228; H -0.945 -2.878 -1.776; H 0.395 -1.825 -2.196; H 0.655 -4.500 -0.719; H 1.995 -3.418 -1.108; H 1.062 -4.183 -2.402"}}, {"species": "AsH(NEt2)2", "name": "bis(diethylamino)arsine", "formula": "C8H21AsN2", "spin": "singlet", "starts_relaxed": {"by the learned potential": 60, "by DFT, until clearly higher": 2}, "in_PBE0-D3(BJ)": {"bonds_to_the_centre": [{"ligand": "H", "count": 1, "distances_Å": {"As–H": 1.524}, "bond_order": 0.93, "relaxed_force_constant_N_per_m": 272, "ligand's_intrinsic_charge_e": -0.07}, {"ligand": "NEt2", "count": 2, "distances_Å": {"As–N": 1.846}, "bond_order": 0.9, "relaxed_force_constant_N_per_m": 289, "ligand's_intrinsic_charge_e": -0.29}], "angles_degrees": {"H–As–N": [92, 93], "N–As–N": [112]}, "centre's_charge_e": {"intrinsic": 0.64, "Bader": 1.3}, "dipole_moment_D": 1.25, "highest_filled_level_eV": -5.84, "orbital_gap_eV": 5.59, "zero_point_energy_kJ_per_mol": 753.7, "entropy_at_298_K_J_per_mol_K": 518, "strongest_harmonic_infrared_bands_[cm⁻¹,km/mol]": [[1245, 115], [1401, 77], [2162, 118], [3049, 105], [3123, 150]], "atoms_Å": "As 0.000 0.000 0.000; H 1.405 -0.029 -0.589; C -1.150 -1.947 2.825; C -0.997 -2.238 1.338; N 0.193 -1.691 0.716; C 1.463 -2.195 1.193; C 1.631 -3.691 0.983; H -2.077 -2.381 3.206; H -1.175 -0.871 3.012; H -0.327 -2.369 3.406; H -1.025 -3.321 1.177; H -1.862 -1.834 0.803; H 1.630 -1.965 2.256; H 2.249 -1.670 0.645; H 1.470 -3.952 -0.064; H 0.933 -4.271 1.589; H 2.640 -3.997 1.267; C 1.775 0.899 3.303; C 1.721 1.411 1.870; N 0.431 1.309 1.223; C -0.679 1.968 1.878; C -0.507 3.473 1.986; H 1.147 1.496 3.967; H 1.438 -0.137 3.366; H 2.797 0.950 3.684; H 2.442 0.862 1.260; H 2.052 2.457 1.860; H -0.865 1.557 2.882; H -1.580 1.753 1.295; H -0.343 3.913 1.001; H -1.400 3.925 2.424; H 0.339 3.741 2.622"}}, {"species": "EtN=CHMe", "name": "N-ethylethanimine", "formula": "C4H9N", "smiles": "CC=NCC", "spin": "singlet"}], "run_times": ["search over shapes, conformers and spins, with the learned potential OrbMol-v2, 3 runs (14 to 46 atoms): 39 to 1,588 s each on 4 vCPUs (AMD EPYC).", "PBE0-D3(BJ) relaxations and vibrations, in the DFT code, 2 runs (32 to 46 atoms): 265 to 854 s each on 16 vCPUs (AMD EPYC).", "single points in four functionals, with PBE0's charges and bond orders, in the DFT code, 3 runs (32 to 46 atoms): 141 to 467 s each on 16 vCPUs (AMD EPYC).", "PBE0-D3(BJ) relaxations and vibrations, in the DFT code (14 atoms): 23 s on 4 vCPUs (AMD EPYC).", "single points in four functionals, with PBE0's charges and bond orders, in the DFT code (14 atoms): 47 s on 4 vCPUs (AMD EPYC).", "CCSD(T) in a triple-zeta basis, and MP2 in a quadruple-zeta one, in the DFT code, 3 runs (32 to 46 atoms): 60 to 249 s each on one H200.", "CCSD(T) in a triple-zeta basis, and MP2 in a quadruple-zeta one, in the DFT code (14 atoms): 19 s on 16 vCPUs (AMD EPYC).", "search for the saddle point, with the learned potential OrbMol-v2 (46 atoms): 4,260 s on 4 vCPUs (AMD EPYC).", "PBE0-D3(BJ) saddle search and vibrations, in the DFT code (46 atoms): 1,808 s on 16 vCPUs (AMD EPYC)."]}